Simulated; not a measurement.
{"formula": "InSbSe4", "space_group": "P2/m", "property": "optical response and colour of a metal", "method": {"name": "r²SCAN+rVV10", "program": "dft", "known_error": "In our tests on 21 metals, its reflectance near 633 nm missed the measured one by 4 percentage points in the median, but by 19 to 28 in copper, TiN and AuAl₂, and in an earlier test by 38 in VN."}, "notes": ["The spectrum is that of independent particles, without local fields or spin–orbit coupling. The free electrons' damping isn't calculated, but taken as 0.1 eV. The transitions between bands are smeared by 0.1 eV, and their lifetimes, which would smooth peaks and dips, are left out.", "A reflectance is a flat surface's at normal incidence, and the colour is that of its mirror reflection in daylight. They and ε are means over polarisations. The film is free-standing and has that mean ε, and the sunlight is AM1.5G. The sphere is far smaller than the wavelength, and a value for a range is a mean over photon energy. The dip is the lowest clear local minimum from 390 to 750 nm, and its place is only rough.", "Local fields would change ε most for light polarised perpendicular to its layers."], "structure": {"cell": {"a": 6.118, "b": 3.83, "c": 6.658, "beta": 90.67}, "sites": [["In", "1a", 0, 0, 0], ["Sb", "1f", 0, 0.5, 0.5], ["Se", "2m", 0.2609, 0, 0.6635], ["Se", "2n", 0.2572, 0.5, 0.1775]], "relaxed_in": "r²SCAN+rVV10", "starting_structure": "a calculated one from the Alexandria database"}, "values": {"unscreened_plasma_energy_of_free_electrons_eV": null, "polarisation_of_plasmon_and_onset": "none, as they are those of the mean ε", "lowest_plasmon_eV": null, "interband_onset_eV": 0.42, "reflectance_percent": {"450 nm": 31, "550 nm": 28, "633 nm": 27, "650 nm": 27}, "permittivity_at_633_nm": {"ε1": 8.1, "ε2": 4.5}, "dip_in_reflectance": {"wavelength_nm": 610, "reflectance_percent": 27}, "interband_ε2": {"0.5 eV": 2.3, "0.75 eV": 6.3, "1 eV": 8.5, "1.25 eV": 8.0, "1.5 eV": 8.5, "2 eV": 4.3, "3 eV": 6.1, "5 eV": 15}, "colour_CIELAB": {"L*": 60, "a*": 0, "b*": -5, "C*": 5}, "sunlight_absorbed_by_an_opaque_piece_percent": 68, "daylight_through_a_10_nm_film_percent": 59, "width_of_hyperbolic_range_eV": 0.0, "absorption_of_a_small_sphere_in_water_um2_per_um3": {"400 to 700 nm": 6.3, "700 to 1350 nm": 4.9}, "mean_interband_ε2_from_800_to_2500_nm": 7.2}, "ground_state": {"method": "r²SCAN+rVV10", "program": "dft", "energy_above_hull_meV_per_atom": 67, "magnetic_order": "none"}, "notes_on_the_results": {"notes": ["In this method it is a semimetal, whose few free carriers depend on how the Fermi level is smeared. Their plasma energy comes out about 0.9 eV (1.0 along b, 0.8 nearly perpendicular to the ab plane and 0.7 at 9° from a), which is too rough to count as a value, and the plasmon gets none either.", "Up to 8 eV, the mean ε₂ of the transitions between bands has local peaks of 8.4 at 1.1 eV and 16 at 4.7 eV. It first reaches 1 at 0.42 eV.", "At 633 nm, depending on the polarisation, the reflectance runs from 23 to 30%, a contrast of 7 points.", "Between 0.5 and 5 eV, a small sphere of it in water absorbs with its most prominent peak at 1.64 eV, where its cross-section for each volume is 7.7 μm² per μm³ and ε is 4.3 + 8.1i for the polarisation that absorbs most. By 5 eV that cross-section has risen further, to 34. The sphere's plasmon needs ε₁ near −3.5 and a small ε₂.", "From 4.78 eV to 5.15 eV, ε₁ is negative for one polarisation and positive for another, and that is the widest of several such stretches. But to count as hyperbolic it has to be larger in size than ε₂ in both, and no such range is 0.05 eV wide. Within that stretch it comes nearest at 5.05 eV, where ε is −2.1 + 14i at 4° from c and 2.3 + 16i nearly perpendicular to the bc plane."]}, "run_times": {"this_property": ["r²SCAN+rVV10 single point with independent-particle optics (6 atoms, 400 k-points, 44 empty bands): 26 min on 4 vCPUs (AMD EPYC)."]}}